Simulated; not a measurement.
{"formula": "CaO2", "space_group": "I4/mmm", "property": "relaxed structure and formation energy", "method": {"name": "r²SCAN", "program": "dft", "known_error": "On oxides and halides in our tests, it missed measured formation enthalpies by 0.07 eV per atom and volumes by 1% on average. Its competing phases and elements may have used one too. Put on one zero, their energies agreed within 0.13 meV per atom in nine of ten, but about one magnetic run in fifty ended in another state."}, "notes": ["A learned potential took the relaxation's first steps, and DFT finished it. No distortion of lower symmetry was looked for, except any that an order of spins or orbitals brings, so the crystal may be unstable against one.", "The hull is built from a list of measured and predicted phases of these elements, in the same method. Most of those were relaxed by a learned potential and then loosely by DFT, which in a few left the potential's cell as it was.", "The formation energy is relative to fcc Ca and O₂ molecules.", "A real form can lie above another if it is made at high pressure or temperature. DFT can also misrank two forms, as r²SCAN puts rutile above anatase, and hcp Co above bcc.", "The gap in r²SCAN is typically 20 to 30% too narrow, by our tests."], "structure": {"cell": {"a": 3.268, "c": 6.735}, "sites": [["Ca", "2a", 0, 0, 0], ["O", "4e", 0, 0, 0.389]], "relaxed_in": "r²SCAN", "before_relaxation": {"source": "a calculated one from the Materials Project", "space_group": "I4/mmm", "cell": {"a": 3.28, "c": 6.715}, "sites": [["Ca", "2a", 0, 0, 0], ["O", "4e", 0, 0, 0.388]]}}, "values": {"formation_energy_eV_per_atom": -2.081, "energy_above_hull_meV_per_atom": 80, "cohesive_energy_eV_per_atom": 4.67, "band_gap_eV": 3.63, "gap_is_direct": false, "least_direct_gap_eV": 3.7, "density_g_per_cm3": 3.33, "volume_Å3_per_atom": 11.99, "magnetic_order": "none", "dimensions_of_bonding": 3, "is_polar": false, "nearest_neighbours_Å": {"O–O": 1.49, "Ca–O": 2.43}, "neighbours": {"Ca": "10 O (8 at 2.43 and 2 at 2.62 Å)", "O": "1 O at 1.49 Å and 5 Ca (4 at 2.43 and 1 at 2.62 Å)"}, "shortest_distances_of_other_pairs_Å": {"Ca–Ca": 3.27}, "lowest_mixture_of_other_formulas": [{"formula": "CaO", "space_group": "Fm-3m", "share_of_atoms": 0.667, "formation_energy_eV_per_atom": -3.219, "structure_is_from": "the Materials Project"}, {"formula": "O2", "space_group": "C2/m", "share_of_atoms": 0.333, "formation_energy_eV_per_atom": -0.028, "structure_is_from": "the Materials Project"}], "energy_above_that_mixture_meV_per_atom": 75}, "measured": ["Measured: density 3.23 g/cm³.", "Measured: formation enthalpy -157.5 kcal/mol.", "Measured: formation enthalpy -652.7 kJ/mol, or -2.255 eV/atom (C11, 298.15 K)."], "notes_on_the_results": {"notes": ["Through its 10 O, Ca shares faces with 4 Ca, and edges with 12 Ca.", "The crystal lies 80 meV per atom above another structure of this formula, one from OQMD in space group C2/c. That structure has a formation energy of −2.161 eV per atom and 12.3 Å³ per atom, and is listed with 6 atoms in its primitive cell. On its own mesh of k-points, that structure's gap is 3.7 eV in r²SCAN.", "The relaxed crystal is itself among the listed phases, one from the Materials Project, and the Materials Project or the COD lists a sample in its space group.", "No moments survive from a start with parallel spins.", "The band gap is indirect, from a point near k = (0.2, 0, 1) to a point near k = (0, 0, 0.67). The least direct gap lies at the zone-boundary point k = (0, 0, 1). Here k is in the reciprocal axes of the conventional cell."]}, "run_times": {"relaxation_and_ground_state": ["r²SCAN single point, 2 runs (3 atoms): 2 s (1,024 k-points) and 4 s (245 k-points, spin-polarised) on 4 vCPUs (Intel Xeon 6975P-C).", "r²SCAN relaxation (3 atoms, 245 k-points, 6 steps): 5 s on 4 vCPUs (Intel Xeon 6975P-C).", "r²SCAN single point with band energies, 2 runs (3 atoms, 245 k-points): 3 s (bands at 16 k-points) and 11 s (bands at 154 k-points) on 4 vCPUs.", "Together these used 1.7 vCPU-minutes."]}}